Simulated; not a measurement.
{"material": "amorphous SiO₂/largely crystalline HfO₂ with an oxide layer of 50% Ce and 50% Gd", "family": "dipole layers between amorphous silica and largely crystalline hafnia", "design": {"dopant": "Ce", "codopant": "Gd", "share": 50}, "added_cations_1e14_per_cm2": {"Ce": 3.63, "Gd": 3.63}, "method": "Learned potentials made this structure. NEP89 quenched the two films, and PET-MAD relaxed them, and then, with every mass set to 25 u, melted the middle of the stack at 5000 K, held it at 3200 K for 4.5 ps, cooled it to 1400 K in 9 ps and then to 100 K, and relaxed it. r²SCAN in VASP at 420 eV (PAW, Γ point, dipole correction) then relaxed it for up to 12 steps, towards 0.12 eV/Å. Atoms tagged 0 stayed where the potentials put them, and those tagged 2 moved as one body. A threshold shift is the vacuum step of a blank, which is the same stack with a layer of HfO₂, less this stack's. The learned potential is poor for open 4f shells, so it melted Y in place of Gd, and only the DFT relaxation tells the two apart. There Gd is trivalent, with its 4f electrons held in the core, so their levels are left out of the gap. Our DFT code has no PAW file of Eu, Gd or Yb with 4f in the core, so VASP calculated these cells. The undoped ones are our DFT code's.", "check_against_measurements": "This method missed its check: for six elements, differences between mean shifts were 0.32 V off, where 0.25 was allowed and predicting no change gives 0.44. That supports a large change's direction, and not its size. The other quantities are unchecked. No measured shift was compared for Ce. Measured with Gd alone, in other stacks: about −0.35 V from a cap of unknown dose, though +0.11 V without the gate's silicon overlayer (Caraveo-Frescas et al., Applied Physics Letters, 2012).", "limits": "There is no silicon channel, gate metal or fixed charge, and the layer was put at the interface by hand. The potentials have no explicit long-range electrostatics. PET-MAD's energies favour large dipoles more than r²SCAN's do, so it probably exaggerates differences between layers. The slab's free faces can set its gap. The melt's height is fixed by an assumed volume for each oxide, which the added thickness mostly repeats.", "note": "This is one small glass. Its step scatters from glass to glass by 0.6 to 1.2 V, depending on the layer, so only the mean of many is a prediction. A state's shares are of its weight inside VASP's PAW spheres, and another division would give other shares.", "zero_of_the_shifts": "The blank only adds HfO₂ to HfO₂, which should shift nothing, yet its vacuum step lies 0.26 ± 0.05 V from that of the stack with no layer, for an unknown cause. So the zero of these shifts is unsure by about that much, and those from the blank were mostly more negative than the measured ones.", "threshold_shift_of_all_cells_V": {"mean": -0.372, "standard_error": 0.061, "cells": 125, "mean_from_the_stack_with_no_layer": -0.116}, "r2SCAN": {"vacuum_step_hafnia_less_silica_eV": -1.589, "slab_gap_eV": 1.753, "highest_filled_state_shares": {"O": 0.83, "Si": 0.0, "Hf": 0.04, "Ce": 0.11, "Gd": 0.02}, "lowest_empty_state_shares": {"O": 0.0, "Si": 0.0, "Hf": 0.0, "Ce": 1.0, "Gd": 0.0}, "threshold_shift_V": 1.042, "largest_force_left_eV_per_angstrom": 0.228, "dopants": {"Ce": {"effective_coordination_number": 4.53, "oxygen_bond_angstrom": 2.194, "share_of_its_oxygens_on_Si": 0.28, "share_of_its_oxygens_on_Hf": 0.67}, "Gd": {"effective_coordination_number": 5.27, "oxygen_bond_angstrom": 2.274, "share_of_its_oxygens_on_Si": 0.56, "share_of_its_oxygens_on_Hf": 0.44}}, "Si_O_Si_bridges": 38, "oxygens_on_one_Si": 20, "O_O_bonds": 0}, "structure_from_the_learned_potentials": {"cell_angstrom": [10.5, 10.5, 29.0], "elements": "O O Si Si O O O O O Si O O O Si Si Si O O Si O Si O O Si O Si O Si O O O O O O O Si Si O Si O Si Si Si O O O Si Si O Si O O O O Si O O Si O O O O O O Si O O O O O Si O Hf O O O O Hf Hf Hf O O O O O Hf O Hf O Hf O O O O Hf Hf O O Hf O O O Hf Hf Hf O O O O Hf O O Hf O O Hf Hf O O O O O O O O Hf O Hf O O O O Hf O O O Hf Hf O Hf O O Hf O O O O O O O Ce Ce Ce O O Gd Gd Gd Gd O O O O O O Ce", "tags": "0101110001010011111010110011101101100000001000010100000110111011010100112212122211112121211122221212111212221122211211221221111211121221222112121111111111111111111111", "positions_angstrom": [[4.548, 9.423, 6.064], [9.946, 3.624, 9.015], [1.286, 8.733, 8.673], [0.586, 2.579, 9.499], [0.258, 2.109, 15.749], [4.1, 1.889, 10.608], [8.358, 1.677, 8.234], [8.595, 7.397, 7.528], [8.01, 4.345, 7.339], [4.687, 5.832, 9.966], [7.079, 8.586, 5.575], [10.468, 1.754, 10.722], [4.397, 6.359, 8.451], [4.321, 5.8, 6.955], [2.731, 6.931, 19.068], [3.863, 0.59, 11.497], [8.705, 8.706, 9.788], [1.701, 10.233, 16.675], [7.67, 5.718, 10.848], [0.946, 1.65, 8.216], [9.323, 7.433, 9.005], [2.76, 8.645, 7.986], [6.357, 1.078, 9.655], [1.631, 2.836, 15.264], [8.089, 6.135, 5.348], [7.242, 4.876, 5.995], [2.66, 6.663, 15.052], [3.567, 2.913, 9.496], [2.31, 0.436, 11.874], [6.336, 0.711, 5.092], [2.12, 8.402, 18.69], [3.86, 6.477, 11.187], [6.229, 2.314, 7.132], [0.24, 7.115, 16.181], [4.217, 6.92, 19.655], [0.662, 1.818, 6.606], [0.393, 9.435, 5.998], [3.767, 2.085, 8.066], [6.037, 2.273, 5.534], [2.039, 2.406, 6.03], [8.977, 3.139, 7.803], [6.831, 1.205, 8.132], [1.285, 9.668, 11.7], [0.237, 0.528, 5.7], [6.647, 10.227, 7.511], [4.456, 2.57, 5.393], [3.451, 2.866, 6.649], [9.652, 1.131, 11.977], [1.895, 8.942, 5.557], [6.956, 7.346, 13.34], [9.952, 2.892, 6.521], [6.951, 3.549, 5.023], [3.434, 4.455, 6.931], [9.718, 8.455, 5.405], [8.378, 7.651, 5.94], [1.247, 1.706, 18.329], [2.018, 3.285, 9.824], [3.227, 8.516, 6.412], [8.049, 0.896, 11.765], [9.805, 2.084, 13.244], [10.324, 10.153, 12.197], [3.613, 6.975, 6.084], [2.606, 1.879, 14.403], [4.51, 4.203, 9.751], [6.135, 9.835, 6.014], [8.882, 6.121, 9.873], [0.512, 7.299, 8.85], [6.258, 6.228, 10.217], [0.296, 9.447, 7.612], [5.799, 5.492, 6.388], [3.884, 0.808, 14.35], [1.383, 9.409, 10.112], [1.583, 10.448, 22.448], [5.418, 8.702, 21.969], [9.142, 1.41, 18.466], [0.214, 10.452, 23.921], [9.53, 6.968, 19.764], [9.42, 1.697, 23.548], [1.582, 6.948, 22.447], [9.42, 8.696, 23.551], [4.643, 1.058, 12.877], [6.354, 1.729, 18.266], [1.244, 4.285, 14.595], [4.554, 9.726, 11.008], [5.463, 6.951, 23.927], [8.807, 8.091, 16.506], [8.274, 10.447, 23.976], [2.483, 3.45, 18.518], [2.695, 1.698, 22.164], [7.766, 3.093, 18.484], [1.55, 6.658, 20.228], [6.57, 3.393, 20.334], [0.215, 6.95, 23.921], [8.274, 3.448, 23.975], [4.167, 8.696, 23.552], [6.831, 6.948, 22.453], [1.301, 3.469, 20.289], [0.167, 5.204, 21.964], [10.266, 0.403, 16.892], [7.943, 1.698, 22.164], [0.562, 4.702, 18.047], [9.972, 9.494, 15.469], [5.542, 5.218, 19.839], [1.582, 3.448, 22.447], [0.266, 8.518, 19.728], [8.274, 6.947, 23.977], [5.463, 10.45, 23.925], [7.943, 5.199, 22.164], [4.543, 9.644, 17.764], [5.107, 1.718, 19.874], [7.945, 8.697, 22.165], [5.463, 3.45, 23.927], [4.167, 5.197, 23.553], [7.597, 4.109, 11.017], [9.192, 3.558, 19.898], [4.168, 1.696, 23.554], [0.003, 1.828, 19.868], [6.657, 6.892, 20.329], [0.168, 8.702, 21.964], [5.417, 5.202, 21.97], [2.471, 3.526, 16.498], [0.214, 3.449, 23.919], [3.022, 3.449, 23.975], [9.886, 9.224, 18.119], [0.996, 10.448, 20.219], [10.346, 5.196, 19.838], [6.458, 4.718, 18.137], [6.832, 10.447, 22.453], [4.043, 3.814, 19.764], [7.279, 3.379, 14.009], [6.606, 0.075, 20.333], [3.022, 10.447, 23.976], [1.409, 5.578, 16.28], [0.167, 1.703, 21.962], [2.696, 8.698, 22.161], [8.33, 6.245, 17.023], [9.419, 5.198, 23.549], [6.831, 3.448, 22.453], [5.416, 1.703, 21.969], [2.832, 10.49, 18.411], [5.491, 6.654, 13.715], [3.022, 6.948, 23.974], [8.78, 2.459, 14.916], [2.695, 5.198, 22.162], [3.713, 1.814, 18.333], [3.987, 0.002, 20.13], [8.285, 0.87, 15.893], [3.474, 9.736, 14.312], [4.976, 1.21, 15.407], [7.731, 7.473, 14.766], [5.749, 8.815, 19.542], [6.45, 2.711, 12.036], [6.956, 5.276, 15.922], [8.338, 3.576, 16.591], [4.966, 4.67, 15.616], [7.047, 9.729, 10.66], [6.268, 0.216, 16.701], [1.517, 8.708, 15.005], [4.132, 8.196, 12.544], [6.475, 8.677, 12.562], [7.201, 8.863, 17.462], [1.796, 8.476, 12.655], [7.826, 6.399, 12.335], [2.756, 5.804, 17.916], [4.827, 3.913, 12.588], [3.85, 5.041, 13.972]]}, "structure_after_r2SCAN": {"cell_angstrom": [10.5, 10.5, 29.0], "elements": "O O Si Si O O O O O Si O O O Si Si Si O O Si O Si O O Si O Si O Si O O O O O O O Si Si O Si O Si Si Si O O O Si Si O Si O O O O Si O O Si O O O O O O Si O O O O O Si O Hf O O O O Hf Hf Hf O O O O O Hf O Hf O Hf O O O O Hf Hf O O Hf O O O Hf Hf Hf O O O O Hf O O Hf O O Hf Hf O O O O O O O O Hf O Hf O O O O Hf O O O Hf Hf O Hf O O Hf O O O O O O O Ce Ce Ce O O Gd Gd Gd Gd O O O O O O Ce", "tags": "0101110001010011111010110011101101100000001000010100000110111011010100112212122211112121211122221212111212221122211211221221111211121221222112121111111111111111111111", "positions_angstrom": [[4.548, 9.423, 6.064], [9.946, 3.586, 9.043], [1.286, 8.733, 8.673], [0.638, 2.586, 9.49], [0.662, 1.515, 15.606], [3.99, 1.751, 10.572], [8.358, 1.677, 8.234], [8.595, 7.397, 7.528], [8.01, 4.345, 7.339], [4.758, 5.697, 9.912], [7.079, 8.586, 5.575], [10.675, 1.631, 10.68], [4.397, 6.359, 8.451], [4.321, 5.8, 6.955], [3.208, 6.244, 18.951], [4.088, 0.366, 11.317], [8.842, 8.666, 9.79], [2.099, 9.628, 16.591], [7.75, 5.586, 10.8], [0.946, 1.65, 8.216], [9.356, 7.378, 8.978], [2.76, 8.645, 7.986], [6.424, 1.102, 9.701], [2.033, 2.293, 15.154], [8.089, 6.135, 5.348], [7.242, 4.876, 5.995], [2.983, 6.167, 15.001], [3.585, 2.857, 9.498], [2.654, 0.014, 11.942], [6.336, 0.711, 5.092], [2.59, 7.712, 18.566], [3.916, 6.184, 11.201], [6.229, 2.314, 7.132], [0.636, 6.504, 16.22], [4.696, 6.213, 19.539], [0.662, 1.818, 6.606], [0.393, 9.435, 5.998], [3.767, 2.085, 8.066], [6.037, 2.273, 5.534], [2.039, 2.406, 6.03], [8.977, 3.139, 7.803], [6.831, 1.205, 8.132], [1.47, 9.411, 11.728], [0.237, 0.528, 5.7], [6.647, 10.227, 7.511], [4.456, 2.57, 5.393], [3.451, 2.866, 6.649], [9.942, 0.99, 11.956], [1.895, 8.942, 5.557], [7.142, 7.166, 13.329], [9.952, 2.892, 6.521], [6.951, 3.549, 5.023], [3.434, 4.455, 6.931], [9.718, 8.455, 5.405], [8.378, 7.651, 5.94], [1.646, 1.048, 18.198], [2.055, 3.333, 9.803], [3.227, 8.516, 6.412], [8.33, 0.754, 11.749], [10.147, 1.981, 13.18], [10.583, 10.025, 12.277], [3.613, 6.975, 6.084], [3.029, 1.39, 14.277], [4.61, 4.089, 9.658], [6.135, 9.835, 6.014], [8.906, 6.054, 9.797], [0.512, 7.299, 8.85], [6.311, 6.121, 10.224], [0.296, 9.447, 7.612], [5.799, 5.492, 6.388], [4.327, 0.386, 14.182], [1.435, 9.355, 10.121], [2.073, 9.714, 22.289], [5.908, 7.968, 21.809], [9.557, 0.735, 18.354], [0.704, 9.718, 23.761], [10.024, 6.281, 19.548], [9.91, 0.964, 23.389], [2.072, 6.214, 22.287], [9.91, 7.962, 23.391], [5.006, 0.708, 12.659], [6.776, 0.996, 18.106], [1.684, 3.778, 14.53], [4.78, 9.537, 10.717], [5.953, 6.217, 23.768], [9.218, 7.458, 16.462], [8.764, 9.714, 23.817], [2.925, 2.744, 18.407], [3.184, 0.964, 22.005], [8.176, 2.381, 18.354], [2.031, 5.944, 20.098], [7.038, 2.669, 20.176], [0.705, 6.217, 23.762], [8.764, 2.715, 23.816], [4.657, 7.963, 23.392], [7.321, 6.214, 22.294], [1.751, 2.755, 20.16], [0.657, 4.47, 21.804], [10.665, -0.191, 16.79], [8.432, 0.964, 22.005], [1.04, 4.054, 17.954], [10.325, 8.873, 15.408], [5.987, 4.504, 19.707], [2.072, 2.714, 22.288], [0.739, 7.839, 19.574], [8.764, 6.213, 23.818], [5.953, 9.716, 23.766], [8.433, 4.465, 22.004], [4.949, 8.945, 17.598], [5.56, 1.012, 19.725], [8.435, 7.964, 22.005], [5.953, 2.716, 23.768], [4.656, 4.464, 23.394], [7.729, 3.974, 10.913], [9.648, 2.88, 19.715], [4.657, 0.963, 23.394], [0.435, 1.147, 19.738], [7.134, 6.142, 20.183], [0.658, 7.968, 21.805], [5.906, 4.469, 21.81], [2.857, 2.884, 16.427], [0.704, 2.716, 23.76], [3.512, 2.715, 23.816], [10.332, 8.618, 18.027], [1.503, 9.75, 20.062], [10.801, 4.51, 19.722], [6.82, 3.996, 17.98], [7.322, 9.713, 22.294], [4.502, 3.09, 19.643], [7.641, 2.961, 14.031], [7.098, -0.637, 20.201], [3.512, 9.714, 23.816], [1.83, 4.983, 16.248], [0.657, 0.969, 21.803], [3.186, 7.964, 22.001], [8.656, 5.603, 16.748], [9.909, 4.464, 23.39], [7.321, 2.715, 22.294], [5.906, 0.97, 21.81], [3.264, 9.797, 18.302], [5.639, 6.502, 13.549], [3.511, 6.214, 23.815], [9.151, 1.948, 14.904], [3.185, 4.464, 22.003], [4.128, 1.108, 18.22], [4.478, -0.711, 19.977], [8.694, 0.296, 15.775], [3.877, 9.322, 14.2], [5.495, 0.738, 15.179], [7.901, 7.234, 14.764], [6.249, 8.111, 19.376], [6.779, 2.478, 11.992], [7.175, 4.64, 15.778], [8.778, 3.003, 16.532], [5.19, 4.304, 15.267], [7.192, 9.637, 10.639], [6.651, -0.509, 16.478], [1.877, 8.157, 14.926], [4.372, 8.048, 12.356], [6.727, 8.542, 12.555], [7.659, 8.216, 17.52], [1.946, 8.129, 12.58], [7.977, 6.209, 12.297], [3.247, 5.147, 17.774], [5.138, 3.628, 12.413], [4.026, 4.851, 13.62]]}, "run_times": ["melt and quench of 2 cells with the learned potential PET-MAD, 64 runs (166 atoms): 2,301 to 6,951 s each on 4 vCPUs (AMD EPYC, Intel Xeon).", "r²SCAN relaxation in VASP, 128 runs (166 atoms): 1,410 to 22,341 s each on 16 vCPUs (AMD EPYC, Intel Xeon).", "HSE06 single point in VASP, 4 runs (166 atoms): 1,555 to 2,785 s each on 16 vCPUs (AMD EPYC, Intel Xeon)."]}